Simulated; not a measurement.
{"formula": "Ba6AsP2Cl3", "space_group": "C2/m", "property": "effective masses", "method": {"name": "r²SCAN+rVV10 without spin–orbit coupling or phonons, as the bare bands' conductivity masses, averaged over each edge's carriers at 300 K", "program": "The DFT code and BoltzTraP2 26.3.1", "known_error": "We have no test on bands as narrow as its holes', whose masses depend strongly on the functional, and whose real carriers often hop as small polarons, while in our tests the electrons' masses of 12 semiconductors were 8% off HSE06's."}, "notes": ["A carrier's mass is the harmonic mean over directions.", "The distance to the next band is the least at one k-point, among the states within 0.1 eV of the edge.", "Coordinates of k are in the reciprocal axes of the conventional cell.", "The remaining notes are on the crystal's structure and ground state.", "The gap in r²SCAN+rVV10 is typically 20 to 30% too narrow, by our tests."], "structure": {"cell": {"a": 8.091, "b": 14.015, "c": 7.914, "beta": 109.93}, "sites": [["Ba", "4i", 0.2615, 0, 0.7714], ["Ba", "8j", 0.2448, 0.1688, 0.2279], ["As", "2a", 0, 0, 0], ["P", "4g", 0, 0.3334, 0], ["Cl", "2d", 0, 0.5, 0.5], ["Cl", "4h", 0, 0.1664, 0.5]], "relaxed_in": "r²SCAN+rVV10", "starting_structure": "a calculated one from the Alexandria database"}, "values": {"electron_mass_mₑ": 0.47, "electron_masses_by_direction_mₑ": {"at 2° from the normal to the ab plane": 0.46, "across that direction": 0.48}, "electron_density_of_states_mass_mₑ": 1.1, "effective_density_of_conduction_states_at_300_K_per_cm3": 3e+19, "conduction_bottom_at": "zone-boundary point k = (0.5, 0.5, −0.5)", "distance_to_the_next_conduction_band_eV": 0.46, "hole_mass_mₑ": 5.0, "hole_masses_by_direction_mₑ": {"at 6° from a": 3.5, "along b": 4.0, "at 6° from the normal to the ab plane": 14}, "hole_density_of_states_mass_mₑ": 10, "effective_density_of_valence_states_at_300_K_per_cm3": 8.1e+20, "valence_top_at": "near k = (0.67, 0, −0.27)", "distance_to_the_next_valence_band_eV": 0.0}, "ground_state": {"method": "r²SCAN+rVV10", "program": "dft", "energy_above_hull_meV_per_atom": 0, "magnetic_order": "none"}, "run_times": {"this_property": ["r²SCAN+rVV10 single point with band energies, 6 runs (12 atoms, 3×3×3 k-mesh): from 5 s (bands at 46 k-points) to 46 s (bands at 320 k-points) on 16 vCPUs, summing to 2.6 min.", "r²SCAN+rVV10 single point with band energies (12 atoms, 3×3×3 k-mesh, bands at 1 k-point): 14 s on 4 vCPUs (Intel Xeon).", "BoltzTraP2, band interpolation and Boltzmann transport (12 atoms, 10 bands, 807 irreducible k-points): 30 s on 4 vCPUs (AMD EPYC).", "Together these used 45 vCPU-minutes."]}}